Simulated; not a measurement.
{"formula": "Y4Ru3Au", "space_group": "P4/mmm", "property": "Mössbauer parameters", "of": {"nucleus": "197Au"}, "method": {"name": "r²SCAN", "program": "dft", "known_error": "Those of linear gold(I) were 11 to 38% too small, and those of square-planar gold(III) up to 1.9 mm/s off, most of all where the measured one is near zero."}, "notes": ["Spin–orbit coupling is left out, which can move the gradients at and beside Au. In our tests it moved some heavy elements' by next to nothing, and Bi's in Bi₂Se₃ by over half.", "The line was fitted to shifts from −1.47 to +2.45 mm/s, so one outside that range may be further off."], "values": {"sites": {"Au": {"isomer_shift_mm_per_s": null, "quadrupole_splitting_mm_per_s": -1.91, "Vzz_1e21_V_per_m2": -18.1, "asymmetry": 0, "Vzz_axis": "along c"}}}, "structure": {"cell": {"a": 3.438, "c": 13.788}, "sites": [["Y", "2g", 0, 0, 0.1209], ["Y", "2g", 0, 0, 0.3621], ["Ru", "1c", 0.5, 0.5, 0], ["Ru", "2h", 0.5, 0.5, 0.248], ["Au", "1d", 0.5, 0.5, 0.5]], "relaxed_in": "r²SCAN", "starting_structure": "a guess, made by putting other elements into another crystal's structure, and relaxing or resizing it with learned potentials"}, "ground_state": {"method": "r²SCAN", "program": "dft", "energy_above_hull_meV_per_atom": 5, "magnetic_order": "none"}, "notes_on_the_results": {"notes": ["The parameters are for atoms at rest. Velocities are for the γ ray of 77.3 keV. The splitting has the sign of eQVzz, for the ground level's tabulated quadrupole moment Q of +547 mb (Stone, IAEA, INDC(NDS)-0833, 2021).", "At Au the isomer shift comes out as +6.42 mm/s.", "By Löwdin's projections in the DFT code, Au's d orbitals hold 9.61 electrons, and dxy + dx²−y² − (dxz + dyz)/2 − dz² is +0.03, with z along the axis of Vzz. These counts move charge from anions to cations, so they compare only between sites with like neighbours, and to about 0.03 electron. A positive imbalance makes Vzz more positive, but uneven p orbitals, which aren't counted, often outweigh it.", "The isomer shift is against a source in Pt, from the density at the nucleus by a straight line that is fitted to the measured shifts of 12 sites. It misses those by nearly a fifth of their range, so the shift isn't given as a value."]}, "run_times": {"this_property": ["r²SCAN single point with electric field gradients (8 atoms, 2,312 k-points): 38 s on 4 vCPUs (Intel Xeon).", "r²SCAN single point with electric field gradients on a coarser k-mesh as a check (8 atoms, 1,176 k-points): 26 s on 4 vCPUs (Intel Xeon).", "r²SCAN single point (8 atoms, 588 k-points): 24 s on 4 vCPUs (AMD EPYC).", "Together these used 5.9 vCPU-minutes."]}}